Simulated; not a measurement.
{"formula": "Cs2Bi2Ga2O7", "space_group": "P-3m1", "property": "band gap", "method": {"name": "HSE06, without phonons or spin–orbit coupling, but for the values that name the coupling", "program": "dft", "known_error": "In our tests on crystals other than halides to which it gave 4 to 6 eV, HSE06 missed 14 measured band gaps by 0.4 eV on average, nearly always too narrow, and 28 edges of absorption by as much, either way."}, "notes": ["HSE06's band edges were sought on its k-mesh, at points where the ground state's bands lie at or near their edges, and where its own levels pointed to a narrower gap. So a place that symmetry doesn't fix is usually taken from those bands, and is only rough.", "The change that spin–orbit coupling makes to the gap is from HSE06 made self-consistent with it.", "Coordinates of k are in the reciprocal axes of the conventional cell."], "structure": {"cell": {"a": 5.914, "c": 9.011}, "sites": [["Cs", "2d", "1/3", "2/3", 0.408], ["Bi", "2d", "1/3", "2/3", 0.8554], ["Ga", "2c", 0, 0, 0.2005], ["O", "1a", 0, 0, 0], ["O", "6i", 0.1682, 0.8318, 0.7248]], "relaxed_in": "r²SCAN", "starting_structure": "a calculated one, made by putting other elements into a structure from the Materials Project or the Crystallography Open Database and relaxing it with the learned potential PET-OMat"}, "values": {"band_gap_eV": 4.64, "gap_type": "indirect", "valence_top_at": "near k = (0.17, 0.17, 0)", "conduction_bottom_at": "K", "least_direct_gap_eV": 4.72, "least_direct_gap_at": "K", "band_gap_with_spin_orbit_eV": 4.58, "least_direct_gap_with_spin_orbit_eV": 4.65}, "ground_state": {"method": "r²SCAN", "program": "dft", "energy_above_hull_meV_per_atom": 0, "band_gap_eV": 3.82, "band_gap_with_spin_orbit_eV": 3.73, "magnetic_order": "none"}, "run_times": {"this_property": ["HSE06 single point with band energies, 2 runs (13 atoms): 16 s (18 k-points, bands at 2 k-points) and 41 s (36 k-points, bands at 5 k-points) on 16 vCPUs (Intel Xeon).", "HSE06+SOC single point with band energies (13 atoms, 18 k-points, bands at 2 k-points): 2.1 min on 16 vCPUs (Intel Xeon).", "Together these used 50 vCPU-minutes."]}}